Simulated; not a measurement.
{"formula": "Cr2MnGeN", "space_group": "I4/mcm", "property": "Bader charges", "method": {"name": "r²SCAN, with Bader's analysis of the density", "program": "our DFT code", "known_error": "In our tests on over 100 crystals, our DFT code's and VASP's mean charges of an element differed by 0.01 e in the median, and by about 0.3 e at most, in perchlorates, where our DFT code's match a calculation with all the electrons."}, "notes": ["A Bader charge is not an oxidation state: in a salt it's usually smaller, and in an alloy it also counts how the atoms share the space.", "Our own script averages the atoms' charges, and gives any maximum of the density on a bond between two like atoms of a non-metal or metalloid to those atoms.", "Electrons between the atoms, as in an electride, count as an atom's unless the density has a maximum there.", "The remaining notes are on the crystal's structure and ground state.", "r²SCAN can give a metal moments that are too large, or that the real one lacks, and can choose the wrong order.", "r²SCAN puts the magnetic metals Cr, Fe and Co too low in energy beside many of their compounds, so this crystal's energy above the hull may be too high."], "structure": {"cell": {"a": 5.381, "c": 8.27}, "sites": [["Cr", "8h", 0.1833, 0.6833, 0], ["Mn", "4a", 0, 0, 0.25], ["Ge", "4b", 0, 0.5, 0.25], ["N", "4c", 0, 0, 0]], "relaxed_in": "r²SCAN", "starting_structure": "a calculated one, made by putting other elements into a structure from the Materials Project or the Crystallography Open Database and relaxing it with the learned potential PET-OMat"}, "values": {"mean_charges_e": {"Cr": 0.85, "Mn": 0.85, "Ge": -0.9, "N": -1.65}, "mean_basin_volumes_Å3": {"Cr": 10.5, "Mn": 10.8, "Ge": 18.5, "N": 9.7}}, "ground_state": {"method": "r²SCAN", "program": "our DFT code", "energy_above_hull_meV_per_atom": 88, "magnetic_order": "ferrimagnetic"}, "run_times": {"this_property": ["Our DFT code, r²SCAN single point with Bader charges (10 atoms, 9×9×9 k-mesh, spin-polarised): 67 s on 4 vCPUs (AMD EPYC)."]}}